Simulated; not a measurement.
{"material": "Al(111) on B-ended VB₂(0001) (aluminium diboride structure)", "family": "metal films on borides", "design": {"metal": "Al(111)", "substrate": "VB2(0001):B"}, "interface": "Al(111) on B-ended VB₂(0001) (aluminium diboride structure)", "metal_structure": "fcc", "model": "A clean film on a clean face, at 0 K. It is strained to a common cell with at least six of its atoms to a layer, and never to a smaller one or a multiple of that, even where the two lattices match, so it usually meets the face at many different sites. The work of adhesion is the work to part them, or twice the metal's surface energy if that is less. The contact angle follows from it by the Young–Dupré equation.", "method": "r²SCAN+rVV10 with PAW at 450 eV, in the DFT code. The learned potential PET-MAD searched for the face's reconstruction and the film's placing, and DFT relaxed the lowest that it found, with the ceramic's lower half held and the film's outer layers rigid. There is no dipole correction. Each material's crystal and surface energy, and an insulator's band edges, were calculated once beforehand, and aren't among this design's timed runs.", "check_against_measurements": {"summary": "The work of adhesion was compared with published wetting, mostly read at second hand (Samsonov 1973, Passerone 2006 and 2007, and others). Nearly all is of liquid drops, whose works were divided by 0.78, the median ratio of the liquids' measured tensions to the calculated surface energies. On 18 pairs, changes were 1.21 J/m² off, against 1.36 for predicting none. All 18 were calculated to wet fully, though 13 were measured at over 90°, perhaps on oxidised faces. Each value is then twice the metal's surface energy, whatever the substrate. With one disputed pair, Cu on TiB₂, the method is no better than predicting no change. The height is unchecked. Those pairs are all on TiB₂, ZrB₂ and HfB₂, so the other borides are unchecked, as are films of Sb, Bi and compounds.", "properties": {"work of adhesion": {"bar": "missed, with an error in a change of 1.21 J/m² where at most 0.45 was allowed, and 55% of signs right where 80% were needed", "least_change_taken_as_resolved": "1.3 J/m²"}}}, "work_of_adhesion_J_per_m2": 2.06, "work_to_part_J_per_m2": 2.81, "work_to_part_before_sides_relax_J_per_m2": 2.91, "work_to_part_by_PET_MAD_J_per_m2": 2.19, "contact_angle_degrees": 0, "metal_surface_energy_J_per_m2": 1.03, "ceramic_surface_energy_mean_of_both_faces_J_per_m2": 3.79, "first_layer_above_highest_ceramic_atom_angstrom": 1.99, "first_layer_to_nearest_ceramic_atom": {"Al–B": {"least_angstrom": 2.2, "mean_angstrom": 2.26}, "Al–V": {"least_angstrom": 3.25, "mean_angstrom": 3.79}}, "area_angstrom2": 61.7, "film_principal_strains": [0.0673, -0.0684], "angle_as_laid_between_film_shortest_in_plane_bond_and_face_shortest_repeat_degrees": 17.0, "k_mesh": [3, 3, 1], "structure_relaxed_by_PET_MAD": {"cell_angstrom": [[5.967, 5.167, 0.0], [-5.967, 5.167, 0.0], [0.0, 0.0, 27.326]], "elements": ["B", "B", "B", "B", "B", "B", "B", "B", "B", "B", "B", "B", "B", "B", "B", "B", "V", "V", "V", "V", "V", "V", "V", "V", "B", "B", "B", "B", "B", "B", "B", "B", "B", "B", "B", "B", "B", "B", "B", "B", "V", "V", "V", "V", "V", "V", "V", "V", "B", "B", "B", "B", "B", "B", "B", "B", "B", "B", "B", "B", "B", "B", "B", "B", "V", "V", "V", "V", "V", "V", "V", "V", "Al", "Al", "Al", "Al", "Al", "Al", "Al", "Al", "Al", "Al", "Al", "Al", "Al", "Al", "Al", "Al", "Al", "Al", "Al", "Al", "Al", "Al", "Al", "Al", "Al", "Al", "Al", "Al", "Al", "Al", "Al", "Al", "Al", "Al", "Al", "Al"], "positions_angstrom": [[-2.986, 3.424, 12.973], [-1.476, 6.033, 12.96], [4.479, 6.021, 12.98], [0.001, 3.44, 12.857], [1.482, 6.017, 12.839], [-0.005, 8.622, 12.961], [-4.478, 6.055, 12.951], [2.992, 3.464, 12.905], [-1.48, 4.29, 12.953], [0.016, 6.896, 12.923], [-0.005, 1.726, 12.875], [1.481, 4.304, 13.009], [2.969, 6.867, 12.956], [-4.48, 4.317, 12.946], [-2.976, 6.919, 12.939], [4.481, 4.317, 12.849], [-2.984, 5.166, 11.331], [-1.5, 7.757, 11.35], [-1.48, 2.602, 11.34], [-0.005, 5.174, 11.344], [1.503, 7.752, 11.355], [0.004, 10.337, 11.346], [1.485, 2.57, 11.341], [2.987, 5.172, 11.344], [-2.984, 3.446, 9.869], [-1.491, 6.031, 9.869], [4.474, 6.03, 9.876], [0.0, 3.447, 9.862], [1.49, 6.032, 9.862], [0.001, 8.612, 9.874], [-4.474, 6.03, 9.868], [2.983, 3.447, 9.867], [-1.493, 4.308, 9.867], [0.001, 6.893, 9.87], [-0.001, 1.723, 9.864], [1.492, 4.308, 9.879], [2.984, 6.891, 9.87], [-4.475, 4.307, 9.869], [-2.982, 6.89, 9.869], [4.477, 4.306, 9.862], [-2.983, 5.167, 8.37], [-1.492, 7.751, 8.37], [-1.492, 2.584, 8.37], [0.0, 5.167, 8.37], [1.492, 7.751, 8.37], [0.0, 0.0, 8.37], [1.492, 2.584, 8.37], [2.983, 5.167, 8.37], [-2.985, 3.446, 6.822], [-1.493, 6.029, 6.822], [4.474, 6.029, 6.822], [-0.002, 3.446, 6.822], [1.49, 6.029, 6.822], [-0.002, 8.613, 6.822], [-4.477, 6.029, 6.822], [2.982, 3.446, 6.822], [-1.493, 4.307, 6.821], [-0.001, 6.891, 6.821], [-0.001, 1.723, 6.821], [1.49, 4.307, 6.821], [2.982, 6.891, 6.821], [-4.476, 4.307, 6.821], [-2.985, 6.891, 6.821], [4.474, 4.307, 6.821], [-2.985, 5.168, 5.5], [-1.494, 7.752, 5.5], [-1.494, 2.584, 5.5], [-0.002, 5.168, 5.5], [1.49, 7.752, 5.5], [5.965, 5.168, 5.5], [1.49, 2.584, 5.5], [2.981, 5.168, 5.5], [-2.203, 12.636, 14.902], [-0.184, 14.322, 14.965], [-2.93, 15.56, 14.573], [0.4, 11.576, 14.993], [1.738, 16.125, 14.958], [-0.87, 17.238, 14.975], [2.433, 13.293, 14.952], [1.046, 19.026, 14.984], [4.453, 14.965, 14.996], [-1.177, 11.401, 17.246], [0.844, 13.092, 17.241], [-1.864, 14.291, 17.13], [-4.464, 15.405, 17.166], [2.815, 14.833, 17.208], [0.161, 15.962, 17.211], [-2.488, 17.106, 17.152], [2.159, 17.695, 17.174], [-0.5, 18.843, 17.246], [-0.105, 10.09, 19.523], [1.884, 11.812, 19.523], [-0.768, 12.96, 19.523], [-3.42, 14.109, 19.523], [3.873, 13.534, 19.523], [1.221, 14.683, 19.523], [-1.431, 15.831, 19.523], [3.21, 16.405, 19.523], [0.558, 17.554, 19.523], [-2.315, 12.769, 21.826], [-0.326, 14.491, 21.826], [-2.978, 15.64, 21.826], [0.337, 11.621, 21.826], [1.663, 16.214, 21.826], [-0.989, 17.362, 21.826], [2.326, 13.343, 21.826], [1.0, 19.085, 21.826], [4.315, 15.066, 21.826]]}, "structure_relaxed_by_DFT": {"cell_angstrom": [[5.967, 5.167, 0.0], [-5.967, 5.167, 0.0], [0.0, 0.0, 27.326]], "elements": ["B", "B", "B", "B", "B", "B", "B", "B", "B", "B", "B", "B", "B", "B", "B", "B", "V", "V", "V", "V", "V", "V", "V", "V", "B", "B", "B", "B", "B", "B", "B", "B", "B", "B", "B", "B", "B", "B", "B", "B", "V", "V", "V", "V", "V", "V", "V", "V", "B", "B", "B", "B", "B", "B", "B", "B", "B", "B", "B", "B", "B", "B", "B", "B", "V", "V", "V", "V", "V", "V", "V", "V", "Al", "Al", "Al", "Al", "Al", "Al", "Al", "Al", "Al", "Al", "Al", "Al", "Al", "Al", "Al", "Al", "Al", "Al", "Al", "Al", "Al", "Al", "Al", "Al", "Al", "Al", "Al", "Al", "Al", "Al", "Al", "Al", "Al", "Al", "Al", "Al"], "positions_angstrom": [[-2.978, 3.43, 12.926], [-1.48, 6.033, 12.94], [4.48, 6.022, 12.943], [0.001, 3.445, 12.857], [1.489, 6.016, 12.84], [0.003, 8.62, 12.934], [-4.48, 6.045, 12.918], [2.984, 3.452, 12.898], [-1.482, 4.294, 12.921], [0.005, 6.895, 12.918], [-0.0, 1.717, 12.87], [1.486, 4.304, 12.984], [2.985, 6.879, 12.932], [-4.478, 4.311, 12.926], [-2.982, 6.907, 12.907], [4.484, 4.318, 12.84], [-2.982, 5.165, 11.34], [-1.498, 7.759, 11.364], [-1.476, 2.596, 11.35], [-0.002, 5.175, 11.359], [1.498, 7.747, 11.373], [0.003, 10.331, 11.352], [1.485, 2.571, 11.352], [2.986, 5.169, 11.364], [-2.983, 3.444, 9.863], [-1.491, 6.029, 9.865], [4.475, 6.028, 9.866], [0.001, 3.445, 9.86], [1.492, 6.03, 9.861], [0.001, 8.611, 9.865], [-4.473, 6.028, 9.862], [2.984, 3.444, 9.864], [-1.492, 4.307, 9.861], [0.001, 6.891, 9.864], [0.002, 1.723, 9.86], [1.493, 4.308, 9.869], [2.984, 6.892, 9.868], [-4.473, 4.306, 9.865], [-2.982, 6.891, 9.861], [4.477, 4.306, 9.859], [-2.983, 5.167, 8.37], [-1.492, 7.751, 8.37], [-1.492, 2.584, 8.37], [0.0, 5.167, 8.37], [1.492, 7.751, 8.37], [0.0, 0.0, 8.37], [1.492, 2.584, 8.37], [2.983, 5.167, 8.37], [-2.985, 3.446, 6.822], [-1.493, 6.029, 6.822], [4.474, 6.029, 6.822], [-0.002, 3.446, 6.822], [1.49, 6.029, 6.822], [-0.002, 8.613, 6.822], [-4.477, 6.029, 6.822], [2.982, 3.446, 6.822], [-1.493, 4.307, 6.821], [-0.001, 6.891, 6.821], [-0.001, 1.723, 6.821], [1.49, 4.307, 6.821], [2.982, 6.891, 6.821], [-4.476, 4.307, 6.821], [-2.985, 6.891, 6.821], [4.474, 4.307, 6.821], [-2.985, 5.168, 5.5], [-1.494, 7.752, 5.5], [-1.494, 2.584, 5.5], [-0.002, 5.168, 5.5], [1.49, 7.752, 5.5], [5.965, 5.168, 5.5], [1.49, 2.584, 5.5], [2.981, 5.168, 5.5], [-2.268, 12.665, 14.976], [-0.221, 14.327, 15.01], [-2.925, 15.55, 14.592], [0.408, 11.568, 15.037], [1.713, 16.135, 15.017], [-0.862, 17.193, 15.05], [2.455, 13.265, 15.001], [1.008, 19.079, 15.056], [4.426, 14.974, 15.027], [-1.189, 11.391, 17.34], [0.805, 13.11, 17.334], [-1.875, 14.311, 17.246], [-4.48, 15.403, 17.315], [2.808, 14.805, 17.319], [0.174, 15.952, 17.337], [-2.508, 17.097, 17.257], [2.159, 17.691, 17.304], [-0.505, 18.821, 17.35], [-0.104, 10.081, 19.649], [1.885, 11.804, 19.649], [-0.766, 12.952, 19.649], [-3.418, 14.1, 19.649], [3.874, 13.526, 19.649], [1.222, 14.674, 19.649], [-1.43, 15.823, 19.649], [3.211, 16.397, 19.649], [0.559, 17.545, 19.649], [-2.314, 12.76, 21.953], [-0.325, 14.483, 21.953], [-2.976, 15.631, 21.953], [0.338, 11.612, 21.953], [1.664, 16.206, 21.953], [-0.988, 17.354, 21.953], [2.327, 13.335, 21.953], [1.001, 19.076, 21.953], [4.316, 15.057, 21.953]]}, "work_of_adhesion_is_capped": "The calculated work to part is larger than the metal's own work of cohesion, so the work of adhesion is the latter. The work to part is the interface's, and a margin of under about 0.1 J/m² doesn't settle which would break first.", "run_times": ["search of a film's placings with PET-MAD (108 atoms): 61 s on 16 vCPUs (Intel Xeon).", "r²SCAN+rVV10 relaxation of a slab, 5 runs (36 to 108 atoms): 20 to 117 s each on 16 vCPUs (AMD EPYC, Intel Xeon)."]}